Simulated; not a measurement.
{"formula": "Li2B4O7", "space_group": "I4_1cd", "property": "effective masses", "method": {"name": "r²SCAN without spin–orbit coupling or phonons, as the bare bands' conductivity masses, averaged over each edge's carriers at 300 K", "program": "The DFT code and BoltzTraP2 26.3.1", "known_error": "We have no test on bands as narrow as its holes', whose masses depend strongly on the functional, and whose real carriers often hop as small polarons, while in our tests the electrons' masses of 12 semiconductors were 8% off HSE06's."}, "notes": ["A carrier's mass is the harmonic mean over directions.", "The distance to the next band is the least at one k-point, among the states within 0.1 eV of the edge.", "Coordinates of k are in the reciprocal axes of the conventional cell.", "The remaining notes are on the crystal's structure and ground state.", "The gap in r²SCAN is typically 20 to 30% too narrow, by our tests."], "caution": "The crystal's structure or ground state is in some doubt; see the notes after the results.", "structure": {"cell": {"a": 9.443, "c": 10.471}, "sites": [["Li", "16b", 0.1569, 0.1727, 0], ["B", "16b", 0.0521, 0.1128, 0.7409], ["B", "16b", 0.0853, 0.3317, 0.6093], ["O", "8a", 0, 0, 0.1613], ["O", "16b", 0.058, 0.3438, 0.089], ["O", "16b", 0.0689, 0.1778, 0.3134], ["O", "16b", 0.1362, 0.2193, 0.6753]], "relaxed_in": "r²SCAN", "starting_structure": "a measured one from the Crystallography Open Database"}, "values": {"electron_mass_mₑ": 0.69, "electron_masses_by_direction_mₑ": {"in the ab plane": 0.75, "along c": 0.58}, "electron_density_of_states_mass_mₑ": 0.68, "effective_density_of_conduction_states_at_300_K_per_cm3": 1.4e+19, "conduction_bottom_at": "Γ", "distance_to_the_next_conduction_band_eV": 0.85, "hole_mass_mₑ": 8.6, "hole_masses_by_direction_mₑ": {"in the ab plane": 6.7, "along c": 20}, "hole_density_of_states_mass_mₑ": 11, "effective_density_of_valence_states_at_300_K_per_cm3": 9.6e+20, "valence_top_at": "zone-boundary point k = (0, 0, 1)", "distance_to_the_next_valence_band_eV": 0.0}, "ground_state": {"method": "r²SCAN", "program": "dft", "energy_above_hull_meV_per_atom": 1, "magnetic_order": "none"}, "notes_on_the_results": {"notes": ["Two bands meet at the valence top.", "The remaining notes are on the crystal's structure and ground state.", "Learned potentials relaxed some other structures of this formula and put them higher, and DFT didn't calculate them, so one may still be lower."]}, "run_times": {"this_property": ["r²SCAN single point with band energies, 5 runs (52 atoms, 3×3×3 k-mesh): from 15 s (bands at 18 k-points) to 1.8 min (bands at 320 k-points) on 16 vCPUs (AMD EPYC), summing to 5.2 min.", "BoltzTraP2, band interpolation and Boltzmann transport (52 atoms, 5 bands, 197 irreducible k-points): 3 s on 4 vCPUs (AMD EPYC).", "Together these used 83 vCPU-minutes."]}}